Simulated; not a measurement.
{"series": "dissociative adsorption, as the crystal changes (reaction: Ga(CH₃)₃(g) → Ga(CH₃)₂* + CH₃*; face: (110); cover of the other sites: none; site: two bonded surface atoms)", "what_changes": "the crystal", "about": "These values are gathered from the members' own records, and the series may have further members that aren't given here. A pair of members is compared in the methods that have both. The methods disagree on it if two put it in opposite orders, each by more than any stated margin, and it's otherwise too close to tell if one is within that margin. Signs are counted likewise. A percentage is null where the mean size is within the margin. Agreement between methods doesn't show that they're right.", "quantities": [{"quantity": "the barrier from the lowest earlier minimum on the surface to the saddle, in eV", "methods_and_checks": ["Plane-wave PAW DFT on slabs in the DFT code, with no zero-point terms. A learned potential proposed the structures, r²SCAN+rVV10 converged them, and any other method is a single point on those. This sort of step missed our check against measurements. Against 3 measured activation energies of hydrides' and HCl's sticking on Si(001) and Ge(001), with zero-point terms added and the lowest of our mechanisms for each, r²SCAN+rVV10 was off by 0.33 eV on average (98% of their mean size), and too low in each. On the same structures the error was 0.26 eV (77%) in HSE06-D3(BJ), 0.21 eV (62%) in rev-vdW-DF2, 0.19 eV (57%) in RPBE. An apparent activation energy of sticking is only a rough measure of the saddle's energy from the gas. RPBE has no dispersion term, so can put a state that dispersion binds, as it does a large adsorbed molecule, far too high. The methods' agreement is therefore also counted without it."], "members": [{"member": "AlAs, at two bonded surface atoms (bare Al and bare As)", "note": "A path with no barrier was found."}, {"member": "AlSb, at two bonded surface atoms (bare Al and bare Sb)", "note": "A path with no barrier was found."}, {"member": "Al₀.₅Ga₀.₅As, at two bonded surface atoms (bare Ga and bare As)", "note": "A path with no barrier was found."}, {"member": "GaAs, at two bonded surface atoms (bare Ga and bare As)", "note": "A path with no barrier was found."}, {"member": "GaSb, at two bonded surface atoms (bare Ga and bare Sb)", "r²SCAN+rVV10": 0.2, "HSE06-D3(BJ)": 0.24, "rev-vdW-DF2": 0.28, "RPBE": 0.3, "ωB97M-V": 0.18}, {"member": "InAs, at two bonded surface atoms (bare In and bare As)", "r²SCAN+rVV10": 0.41, "HSE06-D3(BJ)": 0.43, "rev-vdW-DF2": 0.43, "RPBE": 0.34, "ωB97M-V": 0.35}, {"member": "InSb, at two bonded surface atoms (bare In and bare Sb)", "r²SCAN+rVV10": 0.51, "HSE06-D3(BJ)": 0.53, "rev-vdW-DF2": 0.53, "RPBE": 0.47, "ωB97M-V": 0.45}, {"member": "In₀.₅Ga₀.₅As, at two bonded surface atoms (bare Ga and bare As)", "note": "No path was found."}, {"member": "In₀.₅Ga₀.₅P, at two bonded surface atoms (bare Ga and bare P)", "note": "A path with no barrier was found."}], "agreement": {"margin": 0.03, "all methods but RPBE": {"on_each_member's_sign": {"agree": 3, "disagree": 0}, "on_each_pair's_order": {"agree": 3, "disagree": 0}}, "all methods": {"on_each_member's_sign": {"agree": 3, "disagree": 0}, "on_each_pair's_order": {"agree": 3, "disagree": 0}}, "HSE06-D3(BJ) against r²SCAN+rVV10": {"on_each_member's_sign": {"agree": 3, "disagree": 0}, "on_each_pair's_order": {"agree": 3, "disagree": 0}, "mean_difference": 0.0267, "mean_absolute_difference_as_percent_of_the_mean_size": 7.1, "mean_absolute_difference_in_changes_between_members_as_percent_of_their_mean_size": 6.5}, "rev-vdW-DF2 against r²SCAN+rVV10": {"on_each_member's_sign": {"agree": 3, "disagree": 0}, "on_each_pair's_order": {"agree": 3, "disagree": 0}, "mean_difference": 0.04, "mean_absolute_difference_as_percent_of_the_mean_size": 10.7, "mean_absolute_difference_in_changes_between_members_as_percent_of_their_mean_size": 19.4}, "ωB97M-V against r²SCAN+rVV10": {"on_each_member's_sign": {"agree": 3, "disagree": 0}, "on_each_pair's_order": {"agree": 3, "disagree": 0}, "mean_difference": -0.0467, "mean_absolute_difference_as_percent_of_the_mean_size": 12.5, "mean_absolute_difference_in_changes_between_members_as_percent_of_their_mean_size": 12.9}, "RPBE against r²SCAN+rVV10": {"on_each_member's_sign": {"agree": 3, "disagree": 0}, "on_each_pair's_order": {"agree": 3, "disagree": 0}, "mean_difference": -0.00333, "mean_absolute_difference_as_percent_of_the_mean_size": 18.7, "mean_absolute_difference_in_changes_between_members_as_percent_of_their_mean_size": 54.8}}}, {"quantity": "the largest rise on the whole way from the reactants to the products, any desorption included, in eV", "methods_and_checks": ["Plane-wave PAW DFT on slabs in the DFT code, with no zero-point terms. A learned potential proposed the structures, r²SCAN+rVV10 converged them, and any other method is a single point on those. This sort of step missed our check against measurements. Against 3 measured activation energies of hydrides' and HCl's sticking on Si(001) and Ge(001), with zero-point terms added and the lowest of our mechanisms for each, r²SCAN+rVV10 was off by 0.33 eV on average (98% of their mean size), and too low in each. On the same structures the error was 0.26 eV (77%) in HSE06-D3(BJ), 0.21 eV (62%) in rev-vdW-DF2, 0.19 eV (57%) in RPBE. An apparent activation energy of sticking is only a rough measure of the saddle's energy from the gas. RPBE has no dispersion term, so can put a state that dispersion binds, as it does a large adsorbed molecule, far too high. The methods' agreement is therefore also counted without it."], "members": [{"member": "AlAs, at two bonded surface atoms (bare Al and bare As)", "note": "No saddle was found. Its own record lists a doubt.", "r²SCAN+rVV10": 0.0}, {"member": "AlSb, at two bonded surface atoms (bare Al and bare Sb)", "note": "No saddle was found. Its own record lists a doubt.", "r²SCAN+rVV10": 0.0}, {"member": "Al₀.₅Ga₀.₅As, at two bonded surface atoms (bare Ga and bare As)", "note": "No saddle was found. Its own record lists a doubt.", "r²SCAN+rVV10": 0.0}, {"member": "GaAs, at two bonded surface atoms (bare Ga and bare As)", "note": "A path with no barrier was found. The rise from the adsorbed complex is unknown."}, {"member": "GaSb, at two bonded surface atoms (bare Ga and bare Sb)", "r²SCAN+rVV10": 0.2, "HSE06-D3(BJ)": 0.24, "rev-vdW-DF2": 0.28, "RPBE": 0.49, "ωB97M-V": 0.18}, {"member": "InAs, at two bonded surface atoms (bare In and bare As)", "r²SCAN+rVV10": 0.41, "HSE06-D3(BJ)": 0.43, "rev-vdW-DF2": 0.43, "RPBE": 0.47, "ωB97M-V": 0.35}, {"member": "InSb, at two bonded surface atoms (bare In and bare Sb)", "r²SCAN+rVV10": 0.51, "HSE06-D3(BJ)": 0.53, "rev-vdW-DF2": 0.53, "RPBE": 0.58, "ωB97M-V": 0.45}, {"member": "In₀.₅Ga₀.₅As, at two bonded surface atoms (bare Ga and bare As)", "note": "No path was found."}, {"member": "In₀.₅Ga₀.₅P, at two bonded surface atoms (bare Ga and bare P)", "note": "A path with no barrier was found. The rise from the adsorbed complex is unknown."}], "agreement": {"margin": 0.03, "all methods but RPBE": {"on_each_member's_sign": {"agree": 3, "disagree": 0}, "on_each_pair's_order": {"agree": 3, "disagree": 0}}, "all methods": {"on_each_member's_sign": {"agree": 3, "disagree": 0}, "on_each_pair's_order": {"agree": 2, "disagree": 0, "too_close_to_tell": 1}}, "HSE06-D3(BJ) against r²SCAN+rVV10": {"on_each_member's_sign": {"agree": 3, "disagree": 0}, "on_each_pair's_order": {"agree": 3, "disagree": 0}, "mean_difference": 0.0267, "mean_absolute_difference_as_percent_of_the_mean_size": 7.1, "mean_absolute_difference_in_changes_between_members_as_percent_of_their_mean_size": 6.5}, "rev-vdW-DF2 against r²SCAN+rVV10": {"on_each_member's_sign": {"agree": 3, "disagree": 0}, "on_each_pair's_order": {"agree": 3, "disagree": 0}, "mean_difference": 0.04, "mean_absolute_difference_as_percent_of_the_mean_size": 10.7, "mean_absolute_difference_in_changes_between_members_as_percent_of_their_mean_size": 19.4}, "ωB97M-V against r²SCAN+rVV10": {"on_each_member's_sign": {"agree": 3, "disagree": 0}, "on_each_pair's_order": {"agree": 3, "disagree": 0}, "mean_difference": -0.0467, "mean_absolute_difference_as_percent_of_the_mean_size": 12.5, "mean_absolute_difference_in_changes_between_members_as_percent_of_their_mean_size": 12.9}, "RPBE against r²SCAN+rVV10": {"on_each_member's_sign": {"agree": 3, "disagree": 0}, "on_each_pair's_order": {"agree": 2, "disagree": 0, "too_close_to_tell": 1}, "mean_difference": 0.14, "mean_absolute_difference_as_percent_of_the_mean_size": 37.5, "mean_absolute_difference_in_changes_between_members_as_percent_of_their_mean_size": 74.2}}}, {"quantity": "the saddle's energy from the gas, in eV", "methods_and_checks": ["Plane-wave PAW DFT on slabs in the DFT code, with no zero-point terms. A learned potential proposed the structures, r²SCAN+rVV10 converged them, and any other method is a single point on those. This sort of step missed our check against measurements. Against 3 measured activation energies of hydrides' and HCl's sticking on Si(001) and Ge(001), with zero-point terms added and the lowest of our mechanisms for each, r²SCAN+rVV10 was off by 0.33 eV on average (98% of their mean size), and too low in each. On the same structures the error was 0.26 eV (77%) in HSE06-D3(BJ), 0.21 eV (62%) in rev-vdW-DF2, 0.19 eV (57%) in RPBE. An apparent activation energy of sticking is only a rough measure of the saddle's energy from the gas. RPBE has no dispersion term, so can put a state that dispersion binds, as it does a large adsorbed molecule, far too high. The methods' agreement is therefore also counted without it."], "members": [{"member": "AlAs, at two bonded surface atoms (bare Al and bare As)", "note": "A path with no barrier was found."}, {"member": "AlSb, at two bonded surface atoms (bare Al and bare Sb)", "note": "A path with no barrier was found."}, {"member": "Al₀.₅Ga₀.₅As, at two bonded surface atoms (bare Ga and bare As)", "note": "A path with no barrier was found."}, {"member": "GaAs, at two bonded surface atoms (bare Ga and bare As)", "note": "A path with no barrier was found."}, {"member": "GaSb, at two bonded surface atoms (bare Ga and bare Sb)", "r²SCAN+rVV10": -0.67, "HSE06-D3(BJ)": -0.82, "rev-vdW-DF2": -0.4, "RPBE": 0.49, "ωB97M-V": -0.67}, {"member": "InAs, at two bonded surface atoms (bare In and bare As)", "r²SCAN+rVV10": -0.65, "HSE06-D3(BJ)": -0.76, "rev-vdW-DF2": -0.38, "RPBE": 0.47, "ωB97M-V": -0.66}, {"member": "InSb, at two bonded surface atoms (bare In and bare Sb)", "r²SCAN+rVV10": -0.42, "HSE06-D3(BJ)": -0.54, "rev-vdW-DF2": -0.21, "RPBE": 0.58, "ωB97M-V": -0.45}, {"member": "In₀.₅Ga₀.₅As, at two bonded surface atoms (bare Ga and bare As)", "note": "No path was found."}, {"member": "In₀.₅Ga₀.₅P, at two bonded surface atoms (bare Ga and bare P)", "note": "A path with no barrier was found."}], "agreement": {"margin": 0.03, "all methods but RPBE": {"on_each_member's_sign": {"agree": 3, "disagree": 0}, "on_each_pair's_order": {"agree": 2, "disagree": 0, "too_close_to_tell": 1}}, "all methods": {"on_each_member's_sign": {"agree": 0, "disagree": 3}, "on_each_pair's_order": {"agree": 2, "disagree": 0, "too_close_to_tell": 1}}, "HSE06-D3(BJ) against r²SCAN+rVV10": {"on_each_member's_sign": {"agree": 3, "disagree": 0}, "on_each_pair's_order": {"agree": 2, "disagree": 0, "too_close_to_tell": 1}, "mean_difference": -0.127, "mean_absolute_difference_as_percent_of_the_mean_size": 21.8, "mean_absolute_difference_in_changes_between_members_as_percent_of_their_mean_size": 16.0}, "rev-vdW-DF2 against r²SCAN+rVV10": {"on_each_member's_sign": {"agree": 3, "disagree": 0}, "on_each_pair's_order": {"agree": 2, "disagree": 0, "too_close_to_tell": 1}, "mean_difference": 0.25, "mean_absolute_difference_as_percent_of_the_mean_size": 43.1, "mean_absolute_difference_in_changes_between_members_as_percent_of_their_mean_size": 24.0}, "ωB97M-V against r²SCAN+rVV10": {"on_each_member's_sign": {"agree": 3, "disagree": 0}, "on_each_pair's_order": {"agree": 2, "disagree": 0, "too_close_to_tell": 1}, "mean_difference": -0.0133, "mean_absolute_difference_as_percent_of_the_mean_size": 2.3, "mean_absolute_difference_in_changes_between_members_as_percent_of_their_mean_size": 12.0}, "RPBE against r²SCAN+rVV10": {"on_each_member's_sign": {"agree": 0, "disagree": 3}, "on_each_pair's_order": {"agree": 2, "disagree": 0, "too_close_to_tell": 1}, "mean_difference": 1.09, "mean_absolute_difference_as_percent_of_the_mean_size": 188.5, "mean_absolute_difference_in_changes_between_members_as_percent_of_their_mean_size": 64.0}}}, {"quantity": "the reaction energy, in eV", "methods_and_checks": ["Plane-wave PAW DFT on slabs in the DFT code, with no zero-point terms. A learned potential proposed the structures, r²SCAN+rVV10 converged them, and any other method is a single point on those. This sort of step missed our check against measurements. Against 3 measured activation energies of hydrides' and HCl's sticking on Si(001) and Ge(001), with zero-point terms added and the lowest of our mechanisms for each, r²SCAN+rVV10 was off by 0.33 eV on average (98% of their mean size), and too low in each. On the same structures the error was 0.26 eV (77%) in HSE06-D3(BJ), 0.21 eV (62%) in rev-vdW-DF2, 0.19 eV (57%) in RPBE. An apparent activation energy of sticking is only a rough measure of the saddle's energy from the gas. RPBE has no dispersion term, so can put a state that dispersion binds, as it does a large adsorbed molecule, far too high. The methods' agreement is therefore also counted without it."], "members": [{"member": "AlAs, at two bonded surface atoms (bare Al and bare As)", "note": "Its own record lists a doubt.", "r²SCAN+rVV10": -1.66, "HSE06-D3(BJ)": -1.9, "rev-vdW-DF2": -1.47, "RPBE": -0.42, "ωB97M-V": -1.76}, {"member": "AlSb, at two bonded surface atoms (bare Al and bare Sb)", "note": "Its own record lists a doubt.", "r²SCAN+rVV10": -1.52, "HSE06-D3(BJ)": -1.79, "rev-vdW-DF2": -1.36, "RPBE": -0.43, "ωB97M-V": -1.66}, {"member": "Al₀.₅Ga₀.₅As, at two bonded surface atoms (bare Ga and bare As)", "note": "Its own record lists a doubt.", "r²SCAN+rVV10": -1.4, "HSE06-D3(BJ)": -1.63, "rev-vdW-DF2": -1.15, "RPBE": -0.1, "ωB97M-V": -1.48}, {"member": "GaAs, at two bonded surface atoms (bare Ga and bare As)", "note": "Its own record lists a doubt. A deeper minimum, in which a bond had already parted, isn't counted.", "r²SCAN+rVV10": -1.41, "HSE06-D3(BJ)": -1.64, "rev-vdW-DF2": -1.14, "RPBE": -0.08, "ωB97M-V": -1.48}, {"member": "GaSb, at two bonded surface atoms (bare Ga and bare Sb)", "r²SCAN+rVV10": -1.23, "HSE06-D3(BJ)": -1.5, "rev-vdW-DF2": -0.99, "RPBE": -0.04, "ωB97M-V": -1.34}, {"member": "InAs, at two bonded surface atoms (bare In and bare As)", "r²SCAN+rVV10": -1.14, "HSE06-D3(BJ)": -1.36, "rev-vdW-DF2": -0.9, "RPBE": 0.08, "ωB97M-V": -1.24}, {"member": "InSb, at two bonded surface atoms (bare In and bare Sb)", "r²SCAN+rVV10": -0.91, "HSE06-D3(BJ)": -1.16, "rev-vdW-DF2": -0.71, "RPBE": 0.17, "ωB97M-V": -1.03}, {"member": "In₀.₅Ga₀.₅As, at two bonded surface atoms (bare Ga and bare As)", "r²SCAN+rVV10": -1.34, "HSE06-D3(BJ)": -1.56, "rev-vdW-DF2": -1.08, "RPBE": -0.04, "ωB97M-V": -1.4}, {"member": "In₀.₅Ga₀.₅P, at two bonded surface atoms (bare Ga and bare P)", "note": "Its own record lists a doubt. A deeper minimum, in which a bond had already parted, isn't counted.", "r²SCAN+rVV10": -1.47, "HSE06-D3(BJ)": -1.65, "rev-vdW-DF2": -1.26, "RPBE": -0.37, "ωB97M-V": -1.46}], "agreement": {"margin": 0.03, "all methods but RPBE": {"on_each_member's_sign": {"agree": 9, "disagree": 0}, "on_each_pair's_order": {"agree": 33, "disagree": 0, "too_close_to_tell": 3}}, "all methods": {"on_each_member's_sign": {"agree": 7, "disagree": 2}, "on_each_pair's_order": {"agree": 31, "disagree": 0, "too_close_to_tell": 5}}, "HSE06-D3(BJ) against r²SCAN+rVV10": {"on_each_member's_sign": {"agree": 9, "disagree": 0}, "on_each_pair's_order": {"agree": 33, "disagree": 0, "too_close_to_tell": 3}, "mean_difference": -0.234, "mean_absolute_difference_as_percent_of_the_mean_size": 17.5, "mean_absolute_difference_in_changes_between_members_as_percent_of_their_mean_size": 12.4}, "rev-vdW-DF2 against r²SCAN+rVV10": {"on_each_member's_sign": {"agree": 9, "disagree": 0}, "on_each_pair's_order": {"agree": 35, "disagree": 0, "too_close_to_tell": 1}, "mean_difference": 0.224, "mean_absolute_difference_as_percent_of_the_mean_size": 16.7, "mean_absolute_difference_in_changes_between_members_as_percent_of_their_mean_size": 16.6}, "ωB97M-V against r²SCAN+rVV10": {"on_each_member's_sign": {"agree": 9, "disagree": 0}, "on_each_pair's_order": {"agree": 33, "disagree": 0, "too_close_to_tell": 3}, "mean_difference": -0.0856, "mean_absolute_difference_as_percent_of_the_mean_size": 6.5, "mean_absolute_difference_in_changes_between_members_as_percent_of_their_mean_size": 18.8}, "RPBE against r²SCAN+rVV10": {"on_each_member's_sign": {"agree": 7, "disagree": 2}, "on_each_pair's_order": {"agree": 33, "disagree": 0, "too_close_to_tell": 3}, "mean_difference": 1.21, "mean_absolute_difference_as_percent_of_the_mean_size": 89.8, "mean_absolute_difference_in_changes_between_members_as_percent_of_their_mean_size": 44.3}}}, {"quantity": "the adsorption energy, in eV", "methods_and_checks": ["Plane-wave PAW DFT on slabs in the DFT code, with no zero-point terms. A learned potential proposed the structures, r²SCAN+rVV10 converged them, and any other method is a single point on those. This sort of step missed our check against measurements. Against 3 measured activation energies of hydrides' and HCl's sticking on Si(001) and Ge(001), with zero-point terms added and the lowest of our mechanisms for each, r²SCAN+rVV10 was off by 0.33 eV on average (98% of their mean size), and too low in each. On the same structures the error was 0.26 eV (77%) in HSE06-D3(BJ), 0.21 eV (62%) in rev-vdW-DF2, 0.19 eV (57%) in RPBE. An apparent activation energy of sticking is only a rough measure of the saddle's energy from the gas. RPBE has no dispersion term, so can put a state that dispersion binds, as it does a large adsorbed molecule, far too high. The methods' agreement is therefore also counted without it."], "members": [{"member": "GaAs, at two bonded surface atoms (bare Ga and bare As)", "note": "Its own record lists a doubt. A deeper minimum, in which a bond had already parted, isn't counted.", "r²SCAN+rVV10": -0.98, "HSE06-D3(BJ)": -1.14, "rev-vdW-DF2": -0.76, "RPBE": 0.22, "ωB97M-V": -0.97}, {"member": "GaSb, at two bonded surface atoms (bare Ga and bare Sb)", "r²SCAN+rVV10": -0.88, "HSE06-D3(BJ)": -1.06, "rev-vdW-DF2": -0.68, "RPBE": 0.19, "ωB97M-V": -0.85}, {"member": "InAs, at two bonded surface atoms (bare In and bare As)", "r²SCAN+rVV10": -1.06, "HSE06-D3(BJ)": -1.19, "rev-vdW-DF2": -0.81, "RPBE": 0.13, "ωB97M-V": -1.01}, {"member": "InSb, at two bonded surface atoms (bare In and bare Sb)", "r²SCAN+rVV10": -0.92, "HSE06-D3(BJ)": -1.08, "rev-vdW-DF2": -0.73, "RPBE": 0.11, "ωB97M-V": -0.9}, {"member": "In₀.₅Ga₀.₅As, at two bonded surface atoms (bare Ga and bare As)", "r²SCAN+rVV10": -1.05, "HSE06-D3(BJ)": -1.2, "rev-vdW-DF2": -0.8, "RPBE": 0.2, "ωB97M-V": -1.0}, {"member": "In₀.₅Ga₀.₅P, at two bonded surface atoms (bare Ga and bare P)", "note": "Its own record lists a doubt. A deeper minimum, in which a bond had already parted, isn't counted.", "r²SCAN+rVV10": -1.21, "HSE06-D3(BJ)": -1.34, "rev-vdW-DF2": -0.98, "RPBE": 0.05, "ωB97M-V": -1.17}], "agreement": {"margin": 0.03, "all methods but RPBE": {"on_each_member's_sign": {"agree": 6, "disagree": 0}, "on_each_pair's_order": {"agree": 11, "disagree": 0, "too_close_to_tell": 4}}, "all methods": {"on_each_member's_sign": {"agree": 0, "disagree": 6}, "on_each_pair's_order": {"agree": 7, "disagree": 2, "too_close_to_tell": 6}}, "HSE06-D3(BJ) against r²SCAN+rVV10": {"on_each_member's_sign": {"agree": 6, "disagree": 0}, "on_each_pair's_order": {"agree": 13, "disagree": 0, "too_close_to_tell": 2}, "mean_difference": -0.152, "mean_absolute_difference_as_percent_of_the_mean_size": 14.9, "mean_absolute_difference_in_changes_between_members_as_percent_of_their_mean_size": 16.4}, "rev-vdW-DF2 against r²SCAN+rVV10": {"on_each_member's_sign": {"agree": 6, "disagree": 0}, "on_each_pair's_order": {"agree": 13, "disagree": 0, "too_close_to_tell": 2}, "mean_difference": 0.223, "mean_absolute_difference_as_percent_of_the_mean_size": 22.0, "mean_absolute_difference_in_changes_between_members_as_percent_of_their_mean_size": 21.5}, "ωB97M-V against r²SCAN+rVV10": {"on_each_member's_sign": {"agree": 6, "disagree": 0}, "on_each_pair's_order": {"agree": 13, "disagree": 0, "too_close_to_tell": 2}, "mean_difference": 0.0333, "mean_absolute_difference_as_percent_of_the_mean_size": 3.3, "mean_absolute_difference_in_changes_between_members_as_percent_of_their_mean_size": 14.0}, "RPBE against r²SCAN+rVV10": {"on_each_member's_sign": {"agree": 0, "disagree": 6}, "on_each_pair's_order": {"agree": 8, "disagree": 2, "too_close_to_tell": 5}, "mean_difference": 1.17, "mean_absolute_difference_as_percent_of_the_mean_size": 114.8, "mean_absolute_difference_in_changes_between_members_as_percent_of_their_mean_size": 79.4}}}]}